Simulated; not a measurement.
{"formula": "TiAl3", "space_group": "I4/mmm", "property": "barrier to an atom's migration", "of": {"atom": "Al", "mechanism": "interstitial", "path": "the easiest"}, "method": {"name": "r²SCAN in a supercell, on paths from nudged elastic bands in the learned potential PET-MAD", "program": "The DFT code, with UPET 0.3.1 and ASE 3.30 for the paths"}, "notes": ["The barrier is the least energy, above the lowest form of one isolated interstitial, at which the hops that were found join into an endless path. The energy to make the interstitial, its binding to other defects, and zero-point motion are left out.", "The supercell has 64 atoms and repeats every 10.8 Å, with the crystal's lattice held. The interstitial is neutral, since the crystal is a metal.", "The potential's own values, the hops' lengths and the size corrections come from structures that the learned potential PET-MAD relaxed and DFT didn't. The potential was trained on r²SCAN.", "Each energy has its own size correction, for the strain between the defect and its periodic copies, which the potential finds in a cell of 320 atoms.", "An element's sites are numbered in the order in which the structure lists them.", "Fixed settings of the search for hops, unless a run says otherwise: BFGS relaxes the defect's forms to 0.015 eV/Å or for 150 steps, whichever comes first. A band starts with 5 to 9 images between its ends, and has springs of 1 eV/Å² and the improved tangent. FIRE moves it to 0.3 eV/Å or for 25 steps, and then, with its top image climbing and looser limits for the others, to 0.04 eV/Å or for 80 steps. A band that passes a resting place is split there. A top image that hasn't settled is then moved on its own, by BFGS. A hop is given up if its ends relax to other places, if over 0.12 eV/Å is left on its top image, or if an atom jumps over 2.2 Å between images. In a larger cell BFGS relaxes each form and saddle to 0.01 eV/Å or for 110 steps, with a saddle kept from moving along its band. Any band still running 120 minutes into the search is stopped, and so is any relaxation at 180 minutes.", "Fixed settings of DFT's correction of a hop: it takes up to 10 quasi-Newton steps, which start from the potential's force constants and move no atom over 0.2 Å. They end once the next is predicted to change the energy by under 0.02 eV, or 0.06 after the last that is allowed, and that change is added. A saddle whose first forces reach 0.15 eV/Å (rms) is also tested by a step off it, if any step is left."], "caution": "The crystal's structure or ground state is in some doubt; see the notes after the results.", "structure": {"cell": {"a": 3.824, "c": 8.562}, "sites": [["Ti", "2a", 0, 0, 0], ["Al", "2b", 0, 0, 0.5], ["Al", "4d", 0, 0.5, 0.25]], "relaxed_in": "r²SCAN", "starting_structure": "a calculated one from the Materials Project"}, "values": {"barrier_eV": 1.13, "path_crosses_the_crystal": "in the ab plane", "hops_calculated_in_DFT": [{"between": "two like forms of the interstitial", "atoms_move_by_Å": [2.15, 2.15, 1.15, 1.15], "saddle_above_the_lowest_form_eV": 1.13}], "neighbours_of_the_atom_that_moves_farthest": {"at_the_limiting_saddle": "5 Al at 2.36 to 2.67 Å and 3 Ti at 2.63 to 2.81 Å", "nearest_other_atom_there": "Al at 3.28 Å"}, "size_correction_in_the_barrier_eV": -0.15, "by_the_learned_potential_alone": {"barrier_eV": 1.17, "energies_along_the_limiting_hop_without_size_correction_eV": [0.0, 0.34, 1.02, 1.32, 0.99, 0.34, 0.0], "limiting_hop_bows_by_Å": 0.1}}, "ground_state": {"method": "r²SCAN", "program": "dft", "energy_above_hull_meV_per_atom": 9, "magnetic_order": "none"}, "notes_on_the_results": {"notes": ["As the potential relaxes it, without DFT, the interstitial is a pair of Al atoms 2.32 Å apart, in place of one on a site of Al1.", "For the interstitial, DFT's energy is that of a structure which the potential relaxed and DFT didn't, since DFT's forces on it were already small.", "On the potential's interstitial and saddle, r²SCAN found forces of 0.08 eV/Å (rms). Relaxing the saddle in r²SCAN moved atoms by up to 0.03 Å. That took 1 step for the saddle.", "Joining hops into one network in all three directions takes 1.66 eV, by a calculation that rests partly on structures which only the potential relaxed.", "In the supercell the potential has 1.32 eV for the saddle that limits its own easiest path, and on the same structures, with no atom moved, a second potential, PET-OMat, has 1.21 eV.", "The search follows a limited number of forms and hops, and can miss a lower path. Of 3 candidate hops, all were followed to a saddle, and 1 of those proved to be several hops in a row.", "The remaining notes are on the crystal's structure and ground state.", "The crystal lies 9 meV per atom above another structure of this formula, in space group I4/mmm too but with its atoms arranged differently."]}, "run_times": {"this_property": ["The learned potential PET-MAD, relaxations and nudged elastic bands for an interstitial's hops (65 atoms, at least 3 paths, minima and saddles relaxed again with 321 atoms): 4.2 min on 16 vCPUs (Intel Xeon).", "The learned potential PET-MAD, finite-difference Hessian to precondition DFT's steps, 2 runs (65 atoms): 40 to 41 s each on 4 vCPUs (Intel Xeon).", "r²SCAN single point, 3 runs (65 atoms, 75 k-points): 13 to 55 s each on 16 vCPUs (AMD EPYC), summing to 1.9 min.", "Together these used 1.7 vCPU-hours."]}}